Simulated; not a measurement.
{"formula": "CaCr(PO4)2", "space_group": "P-3", "property": "Bader charges", "method": {"name": "r²SCAN+U (U = 1 eV on Cr), with Bader's analysis of the density", "program": "our DFT code", "known_error": "In our tests on over 100 crystals, our DFT code's and VASP's mean charges of an element differed by 0.01 e in the median, and by about 0.3 e at most, in perchlorates, where our DFT code's match a calculation with all the electrons."}, "notes": ["Sites are numbered by element in the order of the structure's list, and are given only where an element's atoms differ by 0.05 e or more.", "A Bader charge is not an oxidation state: in a salt it's usually smaller, and in an alloy it also counts how the atoms share the space.", "Our own script averages the atoms' charges, and gives any maximum of the density on a bond between two like atoms of a non-metal or metalloid to those atoms.", "The remaining notes are on the crystal's structure and ground state.", "r²SCAN+U can choose the wrong magnetic order, or give one to a crystal that really has none."], "caution": "The crystal's structure or ground state is in some doubt; see the notes after the results.", "values": {"mean_charges_e": {"Ca": 1.71, "Cr": 2.2, "P": 3.88, "O": -1.46}, "charges_of_unlike_sites_e": {"O1": -1.53, "O2": -1.43}, "mean_basin_volumes_Å3": {"Ca": 12.8, "Cr": 6.6, "P": 2.8, "O": 13.9}}, "structure": {"cell": {"a": 4.781, "c": 6.858}, "sites": [["Ca", "1a", 0, 0, 0], ["Cr", "1b", 0, 0, 0.5], ["P", "2d", "1/3", "2/3", 0.2584], ["O", "2d", "1/3", "2/3", 0.0387], ["O", "6g", 0.0574, 0.3377, 0.3309]], "relaxed_in": "r²SCAN+U (U = 1 eV on Cr)", "starting_structure": "a calculated one from the Alexandria database"}, "ground_state": {"method": "r²SCAN+U", "program": "our DFT code", "energy_above_hull_meV_per_atom": 74, "magnetic_order": "ferromagnetic", "kind_of_order_is_decided_in_this_method": false}, "notes_on_the_results": {"notes": ["The remaining notes are on the crystal's structure and ground state.", "Another structure of this formula, one from Alexandria in space group C2/m, lies 61 meV per atom below the crystal.", "The magnetic order is undecided, since the lowest states are too close to rank with confidence.", "The gap depends on the order: in r²SCAN+U and on the same k-points, another state, with opposed spins and no net moment, has a gap that is 0.05 eV wider.", "In our tests on oxides of tetravalent or pentavalent Cr, so narrow a gap in r²SCAN with a U was typically a quarter of HSE06's. So it may be several times too narrow, though the only one that we could set against measurement was too wide."]}, "run_times": {"this_property": ["Our DFT code, r²SCAN+U single point with Bader charges (12 atoms, 294 k-points, spin-polarised): 9 s on 16 vCPUs (AMD EPYC)."]}}